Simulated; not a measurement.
{"material": "amorphous Ti₀.₈Sr₀.₂O₁.₈ on 4H-SiC", "family": "amorphous insulators on GaN and silicon carbide", "design": {"channel": "4H-SiC", "host": "Ti", "guest": "Sr", "share": 0.2, "nitrogen": 0}, "what": "one periodic stack of amorphous Ti₀.₈Sr₀.₂O₁.₈ and 4H-SiC(0001), with two interfaces", "formula": "Sr7Ti28C120H24O75Si120", "method": "Quenched from the melt with the learned potential PET-MAD, and partly relaxed in r²SCAN with the channel's inner planes held. The barriers use this stack's line-up, HSE06 edges for the channel, and dielectric-dependent PBE0 edges for the vibrating glass. The channel is two mirrored halves, whose backs are capped with hydrogen and face each other across a gap.", "check_against_measurements": {"summary": "Barriers for holes were compared with 18 photoemission values from three groups, mostly of simple oxides on GaN. A change of insulator within one group's values was 0.63 eV off, against 1.03 eV for predicting no change, but among the metal oxides alone it was hardly better than predicting no change. Barriers for electrons failed the same check (1.6 eV off, no better than no change), and oxynitrides, the interface's own dipole and the other properties are unchecked.", "properties": {"barrier for holes": {"bar": "missed, with an error in a change of 0.63 eV, where 0.5 was allowed and predicting no change gives 1.03", "least_change_taken_as_resolved": "0.65 eV"}}, "failed": {"barrier for electrons": "an error in a change of 1.63 eV, against a bar of 0.50 and 1.60 for predicting no change"}}, "known_limit": "Against 12 measured cases on GaN and SiC, ten of this method's conduction edges were within about 0.8 eV, as often high as low. MgO's was about 3 eV too low, and that of an oxide of Al and Ti 1.5 eV too high. So a change in the barrier for electrons between insulators was no better than predicting none.", "caveats": ["By our own rule, a cell is partly crystallised if its cations' strongest Bragg peak is over half a perfect crystal's. Glassy ones have 0.15 to 0.4 of it, and some lie between.", "The hybrid's gaps of these glasses can miss those of real films by about 2 eV either way. Silica's is 9.9 eV against a measured 8.9 (Afanas'ev and Stesmans, 2000), and MgO's barriers on GaN are 2.3 eV for holes and 0.1 for electrons, against a measured 1.2 and 2.8 (Supardan and colleagues, 2019)."], "quench_ps": 13.8, "partly_crystallised": false, "strongest_bragg_peak_of_the_cations": 0.196, "barriers_ev": {"electrons": -0.061, "holes": 1.913}, "r2scan_gap_at_one_k_point_ev": 1.788, "largest_force_left_ev_angstrom": 0.082, "structure_from_learned_potential": {"lattice_angstrom": [[9.228, 5.328, 0.0], [-9.228, 5.328, 0.0], [0.0, 0.0, 44.857]], "sites_fractional": [["Si", 0.0052, 0.5044, 0.6126], ["Si", 0.1656, 0.8328, 0.6101], ["Si", 0.0032, 0.001, 0.6095], ["Si", 0.1704, 0.3327, 0.611], ["Si", 0.3353, 0.6693, 0.611], ["Si", 0.3339, 0.1657, 0.6084], ["Si", 0.5022, 0.4972, 0.6128], ["Si", 0.6665, 0.8355, 0.6106], ["Si", 0.4965, 0.0, 0.6091], ["Si", 0.6663, 0.3334, 0.6115], ["Si", 0.8357, 0.6717, 0.6108], ["Si", 0.8378, 0.1646, 0.6122], ["C", 0.1688, 0.6679, 0.5968], ["C", 0.3311, 0.9989, 0.5953], ["C", 0.1679, 0.1674, 0.5957], ["C", 0.3367, 0.5018, 0.5981], ["C", 0.5004, 0.8345, 0.5962], ["C", 0.5012, 0.3334, 0.5964], ["C", 0.6656, 0.6665, 0.5979], ["C", 0.8348, 0.9989, 0.5966], ["C", 0.6694, 0.1669, 0.5981], ["C", 0.8355, 0.5016, 0.5985], ["C", 0.0017, 0.8344, 0.5958], ["C", 0.0023, 0.3352, 0.5984], ["Si", 0.1669, 0.6666, 0.5549], ["Si", 0.3326, 0.9995, 0.554], ["Si", 0.1667, 0.1669, 0.5542], ["Si", 0.3341, 0.5004, 0.5554], ["Si", 0.4999, 0.8332, 0.5545], ["Si", 0.5003, 0.3338, 0.5547], ["Si", 0.666, 0.6663, 0.5553], ["Si", 0.8334, 0.9997, 0.5547], ["Si", 0.6675, 0.1669, 0.5553], ["Si", 0.8339, 0.5003, 0.5556], ["Si", 0.0002, 0.8335, 0.5544], ["Si", 0.0003, 0.3339, 0.5556], ["C", 0.1667, 0.5, 0.5409], ["C", 0.3333, 0.8333, 0.5409], ["C", 0.1667, 1.0, 0.5409], ["C", 0.3333, 0.3333, 0.5409], ["C", 0.5, 0.6667, 0.5409], ["C", 0.5, 0.1667, 0.5409], ["C", 0.6667, 0.5, 0.5409], ["C", 0.8333, 0.8333, 0.5409], ["C", 0.6667, 1.0, 0.5409], ["C", 0.8333, 0.3333, 0.5409], ["C", 0.0, 0.6667, 0.5409], ["C", 0.0, 0.1667, 0.5409], ["Si", 0.1667, 0.5, 0.4987], ["Si", 0.3333, 0.8333, 0.4987], ["Si", 0.1667, 1.0, 0.4987], ["Si", 0.3333, 0.3333, 0.4987], ["Si", 0.5, 0.6667, 0.4987], ["Si", 0.5, 0.1667, 0.4987], ["Si", 0.6667, 0.5, 0.4987], ["Si", 0.8333, 0.8333, 0.4987], ["Si", 0.6667, 1.0, 0.4987], ["Si", 0.8333, 0.3333, 0.4987], ["Si", 0.0, 0.6667, 0.4987], ["Si", 0.0, 0.1667, 0.4987], ["C", 0.1667, 0.6667, 0.4846], ["C", 0.3333, 0.0, 0.4846], ["C", 0.1667, 0.1667, 0.4846], ["C", 0.3333, 0.5, 0.4846], ["C", 0.5, 0.8333, 0.4846], ["C", 0.5, 0.3333, 0.4846], ["C", 0.6667, 0.6667, 0.4846], ["C", 0.8333, 0.0, 0.4846], ["C", 0.6667, 0.1667, 0.4846], ["C", 0.8333, 0.5, 0.4846], ["C", 0.0, 0.8333, 0.4846], ["C", 0.0, 0.3333, 0.4846], ["Si", 0.1667, 0.6667, 0.4425], ["Si", 0.3333, 0.0, 0.4425], ["Si", 0.1667, 0.1667, 0.4425], ["Si", 0.3333, 0.5, 0.4425], ["Si", 0.5, 0.8333, 0.4425], ["Si", 0.5, 0.3333, 0.4425], ["Si", 0.6667, 0.6667, 0.4425], ["Si", 0.8333, 0.0, 0.4425], ["Si", 0.6667, 0.1667, 0.4425], ["Si", 0.8333, 0.5, 0.4425], ["Si", 0.0, 0.8333, 0.4425], ["Si", 0.0, 0.3333, 0.4425], ["C", 1.0, 0.5, 0.4286], ["C", 0.1667, 0.8333, 0.4286], ["C", 0.0, 0.0, 0.4286], ["C", 0.1667, 0.3333, 0.4286], ["C", 0.3333, 0.6667, 0.4286], ["C", 0.3333, 0.1667, 0.4286], ["C", 0.5, 0.5, 0.4286], ["C", 0.6667, 0.8333, 0.4286], ["C", 0.5, 1.0, 0.4286], ["C", 0.6667, 0.3333, 0.4286], ["C", 0.8333, 0.6667, 0.4286], ["C", 0.8333, 0.1667, 0.4286], ["Si", 1.0, 0.5, 0.3864], ["Si", 0.1667, 0.8333, 0.3864], ["Si", 0.0, 0.0, 0.3864], ["Si", 0.1667, 0.3333, 0.3864], ["Si", 0.3333, 0.6667, 0.3864], ["Si", 0.3333, 0.1667, 0.3864], ["Si", 0.5, 0.5, 0.3864], ["Si", 0.6667, 0.8333, 0.3864], ["Si", 0.5, 1.0, 0.3864], ["Si", 0.6667, 0.3333, 0.3864], ["Si", 0.8333, 0.6667, 0.3864], ["Si", 0.8333, 0.1667, 0.3864], ["C", 0.1667, 0.6667, 0.3723], ["C", 0.3333, 0.0, 0.3723], ["C", 0.1667, 0.1667, 0.3723], ["C", 0.3333, 0.5, 0.3723], ["C", 0.5, 0.8333, 0.3723], ["C", 0.5, 0.3333, 0.3723], ["C", 0.6667, 0.6667, 0.3723], ["C", 0.8333, 0.0, 0.3723], ["C", 0.6667, 0.1667, 0.3723], ["C", 0.8333, 0.5, 0.3723], ["C", 0.0, 0.8333, 0.3723], ["C", 0.0, 0.3333, 0.3723], ["H", 0.1667, 0.6667, 0.3485], ["H", 0.3333, 0.0, 0.3485], ["H", 0.1667, 0.1667, 0.3485], ["H", 0.3333, 0.5, 0.3485], ["H", 0.5, 0.8333, 0.3485], ["H", 0.5, 0.3333, 0.3485], ["H", 0.6667, 0.6667, 0.3485], ["H", 0.8333, 0.0, 0.3485], ["H", 0.6667, 0.1667, 0.3485], ["H", 0.8333, 0.5, 0.3485], ["H", 0.0, 0.8333, 0.3485], ["H", 0.0, 0.3333, 0.3485], ["Si", 0.9975, 0.5003, 0.9998], ["Si", 0.1602, 0.8322, 0.9987], ["Si", 0.0005, 0.0036, 0.0005], ["Si", 0.1656, 0.337, 0.0004], ["Si", 0.3341, 0.672, 0.0004], ["Si", 0.3311, 0.1681, 0.9985], ["Si", 0.4978, 0.5026, 0.9979], ["Si", 0.6683, 0.8331, 0.0011], ["Si", 0.5003, 0.0009, 0.0001], ["Si", 0.6626, 0.3295, 0.998], ["Si", 0.8299, 0.6666, 0.0008], ["Si", 0.8322, 0.1676, 0.0001], ["C", 0.1643, 0.6679, 0.0135], ["C", 0.3307, 0.9997, 0.012], ["C", 0.1679, 0.1703, 0.0141], ["C", 0.3319, 0.5033, 0.0136], ["C", 0.5014, 0.836, 0.0145], ["C", 0.4983, 0.3333, 0.0123], ["C", 0.6646, 0.6661, 0.0144], ["C", 0.8336, 0.0021, 0.0139], ["C", 0.6654, 0.1669, 0.0139], ["C", 0.8294, 0.4972, 0.0133], ["C", 0.9979, 0.8351, 0.0141], ["C", 0.9981, 0.3346, 0.0136], ["Si", 0.166, 0.6669, 0.0559], ["Si", 0.3327, 0.0, 0.0554], ["Si", 0.1675, 0.1676, 0.0561], ["Si", 0.3333, 0.5006, 0.0558], ["Si", 0.5003, 0.8338, 0.0563], ["Si", 0.4998, 0.3333, 0.0552], ["Si", 0.666, 0.6662, 0.0562], ["Si", 0.8334, 0.0004, 0.0562], ["Si", 0.6664, 0.1669, 0.056], ["Si", 0.8322, 0.4989, 0.0558], ["Si", 0.9998, 0.8337, 0.0561], ["Si", 0.9997, 0.3337, 0.0561], ["C", 0.1667, 0.5, 0.07], ["C", 0.3333, 0.8333, 0.07], ["C", 0.1667, 1.0, 0.07], ["C", 0.3333, 0.3333, 0.07], ["C", 0.5, 0.6667, 0.07], ["C", 0.5, 0.1667, 0.07], ["C", 0.6667, 0.5, 0.07], ["C", 0.8333, 0.8333, 0.07], ["C", 0.6667, 1.0, 0.07], ["C", 0.8333, 0.3333, 0.07], ["C", 0.0, 0.6667, 0.07], ["C", 0.0, 0.1667, 0.07], ["Si", 0.1667, 0.5, 0.1123], ["Si", 0.3333, 0.8333, 0.1123], ["Si", 0.1667, 1.0, 0.1123], ["Si", 0.3333, 0.3333, 0.1123], ["Si", 0.5, 0.6667, 0.1123], ["Si", 0.5, 0.1667, 0.1123], ["Si", 0.6667, 0.5, 0.1123], ["Si", 0.8333, 0.8333, 0.1123], ["Si", 0.6667, 1.0, 0.1123], ["Si", 0.8333, 0.3333, 0.1123], ["Si", 0.0, 0.6667, 0.1123], ["Si", 0.0, 0.1667, 0.1123], ["C", 0.1667, 0.6667, 0.1263], ["C", 0.3333, 0.0, 0.1263], ["C", 0.1667, 0.1667, 0.1263], ["C", 0.3333, 0.5, 0.1263], ["C", 0.5, 0.8333, 0.1263], ["C", 0.5, 0.3333, 0.1263], ["C", 0.6667, 0.6667, 0.1263], ["C", 0.8333, 0.0, 0.1263], ["C", 0.6667, 0.1667, 0.1263], ["C", 0.8333, 0.5, 0.1263], ["C", 0.0, 0.8333, 0.1263], ["C", 0.0, 0.3333, 0.1263], ["Si", 0.1667, 0.6667, 0.1684], ["Si", 0.3333, 0.0, 0.1684], ["Si", 0.1667, 0.1667, 0.1684], ["Si", 0.3333, 0.5, 0.1684], ["Si", 0.5, 0.8333, 0.1684], ["Si", 0.5, 0.3333, 0.1684], ["Si", 0.6667, 0.6667, 0.1684], ["Si", 0.8333, 0.0, 0.1684], ["Si", 0.6667, 0.1667, 0.1684], ["Si", 0.8333, 0.5, 0.1684], ["Si", 0.0, 0.8333, 0.1684], ["Si", 0.0, 0.3333, 0.1684], ["C", 1.0, 0.5, 0.1823], ["C", 0.1667, 0.8333, 0.1823], ["C", 0.0, 0.0, 0.1823], ["C", 0.1667, 0.3333, 0.1823], ["C", 0.3333, 0.6667, 0.1823], ["C", 0.3333, 0.1667, 0.1823], ["C", 0.5, 0.5, 0.1823], ["C", 0.6667, 0.8333, 0.1823], ["C", 0.5, 1.0, 0.1823], ["C", 0.6667, 0.3333, 0.1823], ["C", 0.8333, 0.6667, 0.1823], ["C", 0.8333, 0.1667, 0.1823], ["Si", 1.0, 0.5, 0.2245], ["Si", 0.1667, 0.8333, 0.2245], ["Si", 0.0, 0.0, 0.2245], ["Si", 0.1667, 0.3333, 0.2245], ["Si", 0.3333, 0.6667, 0.2245], ["Si", 0.3333, 0.1667, 0.2245], ["Si", 0.5, 0.5, 0.2245], ["Si", 0.6667, 0.8333, 0.2245], ["Si", 0.5, 1.0, 0.2245], ["Si", 0.6667, 0.3333, 0.2245], ["Si", 0.8333, 0.6667, 0.2245], ["Si", 0.8333, 0.1667, 0.2245], ["C", 0.1667, 0.6667, 0.2386], ["C", 0.3333, 0.0, 0.2386], ["C", 0.1667, 0.1667, 0.2386], ["C", 0.3333, 0.5, 0.2386], ["C", 0.5, 0.8333, 0.2386], ["C", 0.5, 0.3333, 0.2386], ["C", 0.6667, 0.6667, 0.2386], ["C", 0.8333, 0.0, 0.2386], ["C", 0.6667, 0.1667, 0.2386], ["C", 0.8333, 0.5, 0.2386], ["C", 0.0, 0.8333, 0.2386], ["C", 0.0, 0.3333, 0.2386], ["H", 0.1667, 0.6667, 0.2624], ["H", 0.3333, 0.0, 0.2624], ["H", 0.1667, 0.1667, 0.2624], ["H", 0.3333, 0.5, 0.2624], ["H", 0.5, 0.8333, 0.2624], ["H", 0.5, 0.3333, 0.2624], ["H", 0.6667, 0.6667, 0.2624], ["H", 0.8333, 0.0, 0.2624], ["H", 0.6667, 0.1667, 0.2624], ["H", 0.8333, 0.5, 0.2624], ["H", 0.0, 0.8333, 0.2624], ["H", 0.0, 0.3333, 0.2624], ["O", 0.0988, 0.6912, 0.9093], ["O", 0.228, 0.1602, 0.8517], ["O", 0.8363, 0.6643, 0.9647], ["Sr", 0.9108, 0.4402, 0.8047], ["Ti", 0.1246, 0.6708, 0.678], ["Ti", 0.9667, 0.8358, 0.6744], ["O", 0.6666, 0.4734, 0.7042], ["O", 0.7068, 0.4805, 0.8106], ["Ti", 0.9778, 0.1592, 0.805], ["Sr", 0.249, 0.958, 0.9128], ["Ti", 0.6686, 0.1348, 0.723], ["O", 0.3456, 0.2946, 0.6935], ["O", 0.839, 0.6053, 0.9108], ["O", 0.1939, 0.2752, 0.7984], ["O", 0.5059, 0.4816, 0.6493], ["O", 0.0602, 0.7644, 0.8084], ["O", 0.6543, 0.3054, 0.9609], ["O", 0.0295, 0.5284, 0.6489], ["O", 0.0884, 0.8571, 0.8674], ["Ti", 0.5064, 0.8494, 0.6698], ["Ti", 0.1367, 0.9577, 0.8328], ["O", 0.7021, 0.7509, 0.8032], ["O", 0.5114, 0.9814, 0.741], ["Sr", 0.9218, 0.8278, 0.7719], ["Sr", 0.209, 0.5282, 0.9231], ["Ti", 0.8066, 0.4385, 0.725], ["O", 0.4661, 0.9862, 0.6451], ["O", 0.3471, 0.6965, 0.9641], ["O", 0.99, 0.2927, 0.7718], ["O", 0.8273, 0.1721, 0.9631], ["O", 0.5389, 0.4109, 0.8568], ["O", 0.07, 0.0715, 0.7522], ["Ti", 0.31, 0.5899, 0.8299], ["Ti", 0.5246, 0.8336, 0.9438], ["Ti", 0.9785, 0.6509, 0.9428], ["O", 0.1863, 0.32, 0.6469], ["O", 0.3361, 0.6448, 0.7539], ["O", 0.8042, 0.6775, 0.8564], ["Ti", 0.1822, 0.1759, 0.6732], ["Sr", 0.578, 0.4484, 0.9215], ["O", 0.5112, 0.0016, 0.9627], ["O", 0.6678, 0.8311, 0.9643], ["O", 0.1375, 0.8189, 0.962], ["O", 0.1583, 0.8312, 0.647], ["O", 0.4873, 0.7552, 0.7036], ["Ti", 0.3438, 0.021, 0.6744], ["O", 0.4364, 0.8086, 0.8041], ["O", 0.4538, 0.5453, 0.8197], ["O", 0.4283, 0.9865, 0.8778], ["Ti", 0.8701, 0.3058, 0.871], ["O", 0.9992, 0.5098, 0.9624], ["O", 0.6733, 0.2824, 0.7477], ["O", 0.848, 0.8815, 0.6935], ["O", 0.1737, 0.5788, 0.8002], ["Ti", 0.1406, 0.5029, 0.7533], ["O", 0.3313, 0.1551, 0.6452], ["Ti", 0.9519, 0.6626, 0.8779], ["O", 0.8184, 0.091, 0.7267], ["O", 0.9493, 0.2427, 0.8356], ["O", 0.0321, 0.1732, 0.6945], ["O", 0.3135, 0.162, 0.9608], ["Ti", 0.6911, 0.1673, 0.9387], ["O", 0.4947, 0.5067, 0.9627], ["O", 0.4891, 0.1594, 0.6963], ["Ti", 0.5436, 0.3575, 0.6768], ["O", 0.6542, 0.8476, 0.6471], ["O", 0.0137, 0.0244, 0.9643], ["O", 0.7833, 0.0338, 0.7923], ["Ti", 0.1638, 0.253, 0.8823], ["Ti", 0.5018, 0.8764, 0.8789], ["O", 0.2372, 0.8375, 0.7567], ["O", 0.2383, 0.4122, 0.852], ["O", 0.8489, 0.7025, 0.6465], ["O", 0.3211, 0.8516, 0.6913], ["Ti", 0.2439, 0.8012, 0.7961], ["O", 0.9869, 0.6946, 0.6963], ["O", 0.458, 0.729, 0.9101], ["O", 0.1689, 0.0007, 0.69], ["O", 0.3364, 0.7083, 0.8589], ["O", 0.6521, 0.3332, 0.6476], ["O", 0.713, 0.2497, 0.842], ["O", 0.9482, 0.4975, 0.8614], ["O", 0.3438, 0.6827, 0.6479], ["Ti", 0.5857, 0.309, 0.8322], ["O", 0.0068, 0.9963, 0.8144], ["O", 0.1563, 0.3326, 0.9635], ["O", 0.0182, 0.2947, 0.8919], ["O", 0.1744, 0.6008, 0.7102], ["Sr", 0.3299, 0.5081, 0.689], ["O", 0.0164, 0.0064, 0.6462], ["Ti", 0.0197, 0.1929, 0.7387], ["Ti", 0.1613, 0.1782, 0.9443], ["Ti", 0.365, 0.7955, 0.7314], ["O", 0.178, 0.3788, 0.7325], ["O", 0.4416, 0.2599, 0.805], ["Ti", 0.6336, 0.8805, 0.8107], ["O", 0.2919, 0.3487, 0.9109], ["O", 0.8534, 0.1506, 0.6477], ["O", 0.6251, 0.9931, 0.9161], ["O", 0.7566, 0.2775, 0.9049], ["O", 0.1056, 0.0877, 0.9082], ["O", 0.8205, 0.3196, 0.7017], ["O", 0.2998, 0.9843, 0.811], ["Sr", 0.3543, 0.1239, 0.7579], ["Ti", 0.326, 0.3275, 0.8255], ["O", 0.9692, 0.5228, 0.7512], ["Ti", 0.6601, 0.6016, 0.8303], ["Ti", 0.8346, 0.046, 0.6827], ["O", 0.6423, 0.91, 0.8502], ["O", 0.6481, 0.0276, 0.6863]]}, "structure_after_r2scan": {"lattice_angstrom": [[9.228, 5.328, 0.0], [-9.228, 5.328, 0.0], [0.0, 0.0, 44.857]], "sites_fractional": [["Si", 0.0045, 0.5029, 0.6127], ["Si", 0.1653, 0.8318, 0.61], ["Si", 0.0019, 0.9997, 0.6096], ["Si", 0.1697, 0.3315, 0.6112], ["Si", 0.3346, 0.6679, 0.6109], ["Si", 0.3338, 0.165, 0.6085], ["Si", 0.502, 0.4961, 0.6131], ["Si", 0.6666, 0.8347, 0.6106], ["Si", 0.4967, 0.9993, 0.6093], ["Si", 0.6661, 0.3322, 0.6118], ["Si", 0.8352, 0.6702, 0.6109], ["Si", 0.8374, 0.164, 0.6121], ["C", 0.1683, 0.6669, 0.5969], ["C", 0.3313, 0.9983, 0.5956], ["C", 0.1675, 0.1662, 0.596], ["C", 0.3362, 0.5005, 0.5983], ["C", 0.5002, 0.8336, 0.5964], ["C", 0.501, 0.3326, 0.5966], ["C", 0.6655, 0.6658, 0.5981], ["C", 0.8343, 0.9984, 0.5966], ["C", 0.669, 0.1661, 0.5982], ["C", 0.835, 0.5005, 0.5986], ["C", 0.0012, 0.8336, 0.596], ["C", 0.0022, 0.3344, 0.5985], ["Si", 0.1668, 0.6665, 0.5549], ["Si", 0.3325, 0.9993, 0.5541], ["Si", 0.1666, 0.1666, 0.5543], ["Si", 0.3341, 0.5001, 0.5555], ["Si", 0.4999, 0.8331, 0.5546], ["Si", 0.5003, 0.3337, 0.5548], ["Si", 0.666, 0.6662, 0.5553], ["Si", 0.8333, 0.9995, 0.5547], ["Si", 0.6674, 0.1667, 0.5553], ["Si", 0.8338, 0.5, 0.5556], ["Si", 0.0002, 0.8333, 0.5544], ["Si", 0.0003, 0.3337, 0.5556], ["C", 0.1667, 0.5, 0.5409], ["C", 0.3333, 0.8333, 0.5409], ["C", 0.1667, 1.0, 0.5409], ["C", 0.3333, 0.3333, 0.5409], ["C", 0.5, 0.6667, 0.5409], ["C", 0.5, 0.1667, 0.5409], ["C", 0.6667, 0.5, 0.5409], ["C", 0.8333, 0.8333, 0.5409], ["C", 0.6667, 1.0, 0.5409], ["C", 0.8333, 0.3333, 0.5409], ["C", 0.0, 0.6667, 0.5409], ["C", 0.0, 0.1667, 0.5409], ["Si", 0.1667, 0.5, 0.4987], ["Si", 0.3333, 0.8333, 0.4987], ["Si", 0.1667, 1.0, 0.4987], ["Si", 0.3333, 0.3333, 0.4987], ["Si", 0.5, 0.6667, 0.4987], ["Si", 0.5, 0.1667, 0.4987], ["Si", 0.6667, 0.5, 0.4987], ["Si", 0.8333, 0.8333, 0.4987], ["Si", 0.6667, 1.0, 0.4987], ["Si", 0.8333, 0.3333, 0.4987], ["Si", 0.0, 0.6667, 0.4987], ["Si", 0.0, 0.1667, 0.4987], ["C", 0.1667, 0.6667, 0.4846], ["C", 0.3333, 0.0, 0.4846], ["C", 0.1667, 0.1667, 0.4846], ["C", 0.3333, 0.5, 0.4846], ["C", 0.5, 0.8333, 0.4846], ["C", 0.5, 0.3333, 0.4846], ["C", 0.6667, 0.6667, 0.4846], ["C", 0.8333, 0.0, 0.4846], ["C", 0.6667, 0.1667, 0.4846], ["C", 0.8333, 0.5, 0.4846], ["C", 0.0, 0.8333, 0.4846], ["C", 0.0, 0.3333, 0.4846], ["Si", 0.1667, 0.6667, 0.4425], ["Si", 0.3333, 0.0, 0.4425], ["Si", 0.1667, 0.1667, 0.4425], ["Si", 0.3333, 0.5, 0.4425], ["Si", 0.5, 0.8333, 0.4425], ["Si", 0.5, 0.3333, 0.4425], ["Si", 0.6667, 0.6667, 0.4425], ["Si", 0.8333, 0.0, 0.4425], ["Si", 0.6667, 0.1667, 0.4425], ["Si", 0.8333, 0.5, 0.4425], ["Si", 0.0, 0.8333, 0.4425], ["Si", 0.0, 0.3333, 0.4425], ["C", 1.0, 0.5, 0.4286], ["C", 0.1667, 0.8333, 0.4286], ["C", 0.0, 0.0, 0.4286], ["C", 0.1667, 0.3333, 0.4286], ["C", 0.3333, 0.6667, 0.4286], ["C", 0.3333, 0.1667, 0.4286], ["C", 0.5, 0.5, 0.4286], ["C", 0.6667, 0.8333, 0.4286], ["C", 0.5, 1.0, 0.4286], ["C", 0.6667, 0.3333, 0.4286], ["C", 0.8333, 0.6667, 0.4286], ["C", 0.8333, 0.1667, 0.4286], ["Si", 1.0, 0.5, 0.3864], ["Si", 0.1667, 0.8333, 0.3864], ["Si", 0.0, 0.0, 0.3864], ["Si", 0.1667, 0.3333, 0.3864], ["Si", 0.3333, 0.6667, 0.3864], ["Si", 0.3333, 0.1667, 0.3864], ["Si", 0.5, 0.5, 0.3864], ["Si", 0.6667, 0.8333, 0.3864], ["Si", 0.5, 1.0, 0.3864], ["Si", 0.6667, 0.3333, 0.3864], ["Si", 0.8333, 0.6667, 0.3864], ["Si", 0.8333, 0.1667, 0.3864], ["C", 0.1667, 0.6667, 0.3723], ["C", 0.3333, 0.0, 0.3723], ["C", 0.1667, 0.1667, 0.3723], ["C", 0.3333, 0.5, 0.3723], ["C", 0.5, 0.8333, 0.3723], ["C", 0.5, 0.3333, 0.3723], ["C", 0.6667, 0.6667, 0.3723], ["C", 0.8333, 0.0, 0.3723], ["C", 0.6667, 0.1667, 0.3723], ["C", 0.8333, 0.5, 0.3723], ["C", 0.0, 0.8333, 0.3723], ["C", 0.0, 0.3333, 0.3723], ["H", 0.1667, 0.6667, 0.3485], ["H", 0.3333, 0.0, 0.3485], ["H", 0.1667, 0.1667, 0.3485], ["H", 0.3333, 0.5, 0.3485], ["H", 0.5, 0.8333, 0.3485], ["H", 0.5, 0.3333, 0.3485], ["H", 0.6667, 0.6667, 0.3485], ["H", 0.8333, 0.0, 0.3485], ["H", 0.6667, 0.1667, 0.3485], ["H", 0.8333, 0.5, 0.3485], ["H", 0.0, 0.8333, 0.3485], ["H", 0.0, 0.3333, 0.3485], ["Si", 0.9981, 0.4992, 0.0004], ["Si", 0.1603, 0.8306, 0.9994], ["Si", 1.0, 0.002, 0.0007], ["Si", 0.1657, 0.3354, 0.0004], ["Si", 0.3339, 0.6702, 0.0005], ["Si", 0.3309, 0.1662, 0.999], ["Si", 0.4979, 0.5009, 0.9983], ["Si", 0.6682, 0.8316, 0.0014], ["Si", 0.4999, 0.9994, 0.0003], ["Si", 0.6626, 0.3281, 0.9982], ["Si", 0.8303, 0.6653, 0.0009], ["Si", 0.832, 0.1661, 0.0005], ["C", 0.1648, 0.6668, 0.0138], ["C", 0.3308, 0.9984, 0.0123], ["C", 0.1675, 0.1687, 0.0143], ["C", 0.3319, 0.5018, 0.0137], ["C", 0.5011, 0.8346, 0.0146], ["C", 0.4984, 0.332, 0.0125], ["C", 0.6649, 0.6648, 0.0145], ["C", 0.8333, 0.0008, 0.0142], ["C", 0.6652, 0.1656, 0.0141], ["C", 0.8296, 0.4962, 0.0135], ["C", 0.9977, 0.8339, 0.0143], ["C", 0.9983, 0.3332, 0.0138], ["Si", 0.1662, 0.6666, 0.056], ["Si", 0.3327, 0.9997, 0.0555], ["Si", 0.1674, 0.1673, 0.0561], ["Si", 0.3332, 0.5003, 0.0558], ["Si", 0.5003, 0.8336, 0.0564], ["Si", 0.4997, 0.333, 0.0552], ["Si", 0.6661, 0.6659, 0.0561], ["Si", 0.8333, 0.0001, 0.0562], ["Si", 0.6663, 0.1666, 0.0561], ["Si", 0.832, 0.4986, 0.0558], ["Si", 0.9996, 0.8335, 0.0561], ["Si", 0.9997, 0.3335, 0.0561], ["C", 0.1667, 0.5, 0.07], ["C", 0.3333, 0.8333, 0.07], ["C", 0.1667, 1.0, 0.07], ["C", 0.3333, 0.3333, 0.07], ["C", 0.5, 0.6667, 0.07], ["C", 0.5, 0.1667, 0.07], ["C", 0.6667, 0.5, 0.07], ["C", 0.8333, 0.8333, 0.07], ["C", 0.6667, 1.0, 0.07], ["C", 0.8333, 0.3333, 0.07], ["C", 0.0, 0.6667, 0.07], ["C", 0.0, 0.1667, 0.07], ["Si", 0.1667, 0.5, 0.1123], ["Si", 0.3333, 0.8333, 0.1123], ["Si", 0.1667, 1.0, 0.1123], ["Si", 0.3333, 0.3333, 0.1123], ["Si", 0.5, 0.6667, 0.1123], ["Si", 0.5, 0.1667, 0.1123], ["Si", 0.6667, 0.5, 0.1123], ["Si", 0.8333, 0.8333, 0.1123], ["Si", 0.6667, 1.0, 0.1123], ["Si", 0.8333, 0.3333, 0.1123], ["Si", 0.0, 0.6667, 0.1123], ["Si", 0.0, 0.1667, 0.1123], ["C", 0.1667, 0.6667, 0.1263], ["C", 0.3333, 0.0, 0.1263], ["C", 0.1667, 0.1667, 0.1263], ["C", 0.3333, 0.5, 0.1263], ["C", 0.5, 0.8333, 0.1263], ["C", 0.5, 0.3333, 0.1263], ["C", 0.6667, 0.6667, 0.1263], ["C", 0.8333, 0.0, 0.1263], ["C", 0.6667, 0.1667, 0.1263], ["C", 0.8333, 0.5, 0.1263], ["C", 0.0, 0.8333, 0.1263], ["C", 0.0, 0.3333, 0.1263], ["Si", 0.1667, 0.6667, 0.1684], ["Si", 0.3333, 0.0, 0.1684], ["Si", 0.1667, 0.1667, 0.1684], ["Si", 0.3333, 0.5, 0.1684], ["Si", 0.5, 0.8333, 0.1684], ["Si", 0.5, 0.3333, 0.1684], ["Si", 0.6667, 0.6667, 0.1684], ["Si", 0.8333, 0.0, 0.1684], ["Si", 0.6667, 0.1667, 0.1684], ["Si", 0.8333, 0.5, 0.1684], ["Si", 0.0, 0.8333, 0.1684], ["Si", 0.0, 0.3333, 0.1684], ["C", 1.0, 0.5, 0.1823], ["C", 0.1667, 0.8333, 0.1823], ["C", 0.0, 0.0, 0.1823], ["C", 0.1667, 0.3333, 0.1823], ["C", 0.3333, 0.6667, 0.1823], ["C", 0.3333, 0.1667, 0.1823], ["C", 0.5, 0.5, 0.1823], ["C", 0.6667, 0.8333, 0.1823], ["C", 0.5, 1.0, 0.1823], ["C", 0.6667, 0.3333, 0.1823], ["C", 0.8333, 0.6667, 0.1823], ["C", 0.8333, 0.1667, 0.1823], ["Si", 1.0, 0.5, 0.2245], ["Si", 0.1667, 0.8333, 0.2245], ["Si", 0.0, 0.0, 0.2245], ["Si", 0.1667, 0.3333, 0.2245], ["Si", 0.3333, 0.6667, 0.2245], ["Si", 0.3333, 0.1667, 0.2245], ["Si", 0.5, 0.5, 0.2245], ["Si", 0.6667, 0.8333, 0.2245], ["Si", 0.5, 1.0, 0.2245], ["Si", 0.6667, 0.3333, 0.2245], ["Si", 0.8333, 0.6667, 0.2245], ["Si", 0.8333, 0.1667, 0.2245], ["C", 0.1667, 0.6667, 0.2386], ["C", 0.3333, 0.0, 0.2386], ["C", 0.1667, 0.1667, 0.2386], ["C", 0.3333, 0.5, 0.2386], ["C", 0.5, 0.8333, 0.2386], ["C", 0.5, 0.3333, 0.2386], ["C", 0.6667, 0.6667, 0.2386], ["C", 0.8333, 0.0, 0.2386], ["C", 0.6667, 0.1667, 0.2386], ["C", 0.8333, 0.5, 0.2386], ["C", 0.0, 0.8333, 0.2386], ["C", 0.0, 0.3333, 0.2386], ["H", 0.1667, 0.6667, 0.2624], ["H", 0.3333, 0.0, 0.2624], ["H", 0.1667, 0.1667, 0.2624], ["H", 0.3333, 0.5, 0.2624], ["H", 0.5, 0.8333, 0.2624], ["H", 0.5, 0.3333, 0.2624], ["H", 0.6667, 0.6667, 0.2624], ["H", 0.8333, 0.0, 0.2624], ["H", 0.6667, 0.1667, 0.2624], ["H", 0.8333, 0.5, 0.2624], ["H", 0.0, 0.8333, 0.2624], ["H", 0.0, 0.3333, 0.2624], ["O", 0.1046, 0.6869, 0.9101], ["O", 0.2381, 0.1547, 0.8522], ["O", 0.8371, 0.6606, 0.9647], ["Sr", 0.9203, 0.4312, 0.8064], ["Ti", 0.126, 0.6687, 0.6774], ["Ti", 0.9668, 0.8325, 0.6739], ["O", 0.6648, 0.4625, 0.7052], ["O", 0.7162, 0.4719, 0.8106], ["Ti", 0.9877, 0.1517, 0.8047], ["Sr", 0.2539, 0.9527, 0.9141], ["Ti", 0.6736, 0.1231, 0.7236], ["O", 0.3438, 0.2924, 0.6939], ["O", 0.8442, 0.5956, 0.9111], ["O", 0.2003, 0.2733, 0.7988], ["O", 0.5052, 0.48, 0.6497], ["O", 0.0697, 0.7607, 0.81], ["O", 0.6547, 0.3023, 0.9613], ["O", 0.028, 0.5252, 0.6491], ["O", 0.0926, 0.8513, 0.8686], ["Ti", 0.5052, 0.8457, 0.6697], ["Ti", 0.1457, 0.9487, 0.8337], ["O", 0.7145, 0.7455, 0.8046], ["O", 0.5109, 0.9732, 0.7412], ["Sr", 0.9318, 0.8196, 0.773], ["Sr", 0.2116, 0.5222, 0.923], ["Ti", 0.7982, 0.4229, 0.727], ["O", 0.4678, 0.9848, 0.6455], ["O", 0.3475, 0.6944, 0.9642], ["O", 0.9936, 0.2887, 0.7717], ["O", 0.8274, 0.1692, 0.9635], ["O", 0.5458, 0.3986, 0.8566], ["O", 0.0666, 0.0683, 0.7543], ["Ti", 0.3206, 0.5858, 0.83], ["Ti", 0.5258, 0.8313, 0.9441], ["Ti", 0.981, 0.6482, 0.9434], ["O", 0.184, 0.3184, 0.6473], ["O", 0.3306, 0.6389, 0.7547], ["O", 0.8058, 0.6659, 0.858], ["Ti", 0.1819, 0.1741, 0.6732], ["Sr", 0.5822, 0.4581, 0.9213], ["O", 0.5111, 0.999, 0.963], ["O", 0.6686, 0.8305, 0.9648], ["O", 0.1379, 0.8158, 0.9628], ["O", 0.159, 0.8307, 0.6471], ["O", 0.4844, 0.75, 0.7037], ["Ti", 0.342, 0.0175, 0.674], ["O", 0.4454, 0.7965, 0.8049], ["O", 0.4642, 0.5372, 0.8199], ["O", 0.4315, 0.9787, 0.8789], ["Ti", 0.8757, 0.2953, 0.8717], ["O", 0.0007, 0.5078, 0.9631], ["O", 0.6666, 0.2675, 0.7491], ["O", 0.8467, 0.8751, 0.6935], ["O", 0.1799, 0.5751, 0.8023], ["Ti", 0.1374, 0.496, 0.7518], ["O", 0.3308, 0.154, 0.6455], ["Ti", 0.9594, 0.654, 0.8786], ["O", 0.8168, 0.0767, 0.7279], ["O", 0.9589, 0.2345, 0.8356], ["O", 0.0293, 0.1658, 0.6947], ["O", 0.3127, 0.158, 0.9615], ["Ti", 0.6922, 0.1649, 0.9392], ["O", 0.4955, 0.505, 0.9631], ["O", 0.4842, 0.1551, 0.6963], ["Ti", 0.5427, 0.3537, 0.6767], ["O", 0.6564, 0.8474, 0.6475], ["O", 0.0126, 0.0213, 0.9645], ["O", 0.7903, 0.0266, 0.7931], ["Ti", 0.172, 0.2474, 0.8822], ["Ti", 0.5071, 0.8702, 0.8794], ["O", 0.242, 0.8373, 0.7579], ["O", 0.2505, 0.4079, 0.8527], ["O", 0.8478, 0.6971, 0.6467], ["O", 0.3205, 0.8493, 0.6917], ["Ti", 0.2532, 0.795, 0.7971], ["O", 0.9944, 0.6982, 0.6962], ["O", 0.4619, 0.7237, 0.9105], ["O", 0.168, 0.999, 0.69], ["O", 0.3432, 0.7009, 0.8595], ["O", 0.6518, 0.3297, 0.648], ["O", 0.7193, 0.2403, 0.8424], ["O", 0.9563, 0.4885, 0.8627], ["O", 0.3422, 0.681, 0.648], ["Ti", 0.593, 0.2996, 0.8315], ["O", 0.0181, 0.9911, 0.8148], ["O", 0.1585, 0.33, 0.9636], ["O", 0.0237, 0.2858, 0.8926], ["O", 0.1731, 0.5983, 0.7106], ["Sr", 0.3273, 0.504, 0.6876], ["O", 0.012, 0.0038, 0.6465], ["Ti", 0.0177, 0.1861, 0.7387], ["Ti", 0.1611, 0.1732, 0.9445], ["Ti", 0.3613, 0.7883, 0.7312], ["O", 0.1765, 0.3741, 0.7315], ["O", 0.4455, 0.2494, 0.8047], ["Ti", 0.6431, 0.8729, 0.8116], ["O", 0.2978, 0.3447, 0.911], ["O", 0.8528, 0.1505, 0.6478], ["O", 0.6273, 0.9893, 0.9166], ["O", 0.7643, 0.273, 0.9052], ["O", 0.1122, 0.0831, 0.9084], ["O", 0.8222, 0.308, 0.7039], ["O", 0.314, 0.9734, 0.814], ["Sr", 0.3749, 0.121, 0.7569], ["Ti", 0.3337, 0.3205, 0.8256], ["O", 0.9632, 0.5158, 0.7521], ["Ti", 0.6683, 0.5919, 0.8308], ["Ti", 0.835, 0.0378, 0.681], ["O", 0.6501, 0.9029, 0.8511], ["O", 0.65, 0.0211, 0.687]]}, "definitions": "The barrier for holes is the channel's valence edge less the insulator's, and that for electrons is the insulator's conduction edge less the channel's. By our own rule, the glass's valence edge passes over one filled level for every 20 anions, which in oxides usually puts it 0.2 to 0.7 eV under the highest, and with nitrogen can put it further. Its conduction edge passes over up to as many empty levels that are spread over fewer than ten atoms.", "run_times": ["r²SCAN and HSE06 on the channel's crystal (8 atoms): 8 s on 16 vCPUs (Intel Xeon).", "melt, quench and vibrations of the glass with PET-MAD, 6 runs (98 atoms): 1,017 to 2,001 s each on 4 vCPUs (AMD EPYC, Intel Xeon).", "r²SCAN relaxation of the glass in the DFT code, 6 runs (98 atoms): 176 to 836 s each on 16 vCPUs (Intel Xeon).", "levels of the glass in the DFT code, once with HSE06 and twice with dielectric-dependent PBE0, 6 runs (98 atoms): 339 to 502 s each on 16 vCPUs (Intel Xeon).", "melt and quench of the insulator on the channel with PET-MAD, 10 runs (278 atoms): 1,322 to 4,256 s each on 16 vCPUs (AMD EPYC).", "r²SCAN relaxation of the stack in the DFT code, 10 runs (374 atoms): 235 to 494 s each on 16 vCPUs (Intel Xeon)."]}